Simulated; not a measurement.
{"formula": "K3GdCl6", "space_group": "R-3", "property": "magnetic ground state among collinear orders", "method": {"name": "r²SCAN+rVV10", "program": "dft", "known_error": "On compounds whose moments are Gd's in our tests, it told rightly whether a magnet has a net moment or is an antiferromagnet in 74 of 88, and gave a net moment to 14 of the 68 antiferromagnets. Its competing phases and elements may have used any of our builds. Put on one zero, their energies agreed within 0.13 meV per atom in nine of ten, but about one magnetic run in fifty ended in another state."}, "notes": ["The moments are spins alone, and a site's is that within a sphere whose radius is about 0.4 of its atom's shortest bond.", "The gap of a halide in r²SCAN+rVV10 is typically 25 to 35% too narrow, by our tests."], "caution": "Some of these results are doubtful; see the notes after them.", "values": {"magnetic_order": "ferromagnetic", "kind_of_order_is_decided_in_this_method": false, "net_moment_μB_per_formula_unit": 7.0, "magnetisation_T": 0.25, "site_moments_μB": {"Gd": 6.94}}, "structure": {"cell": {"a": 7.795, "c": 18.364}, "sites": [["K", "3a", 0, 0, 0], ["K", "6c", 0, 0, 0.2784], ["Gd", "3b", 0, 0, 0.5], ["Cl", "18f", 0.0366, 0.2927, 0.5856]], "relaxed_in": "r²SCAN+rVV10", "starting_structure": "a calculated one from the Open Quantum Materials Database"}, "ground_state": {"method": "r²SCAN+rVV10", "program": "dft", "energy_above_hull_meV_per_atom": 48}, "notes_on_the_results": {"notes": ["Another structure of this formula, one from the Materials Project in space group P2_1/c, lies 26 meV per atom below the crystal.", "The magnetic order is undecided, since the lowest states are too close to rank with confidence. One of them has opposed spins and no net moment, and the values are for another. The spins lie 7.6 Å or more apart and hardly couple, so they would be paramagnetic at all but the lowest temperatures.", "This is the lowest state found from four collinear starts. With the full k-points, and relaxed only where that promised a gain, the best other state, in which the share of Gd–Gd pairs that are opposed is all at 7.60 Å, lies within 0.1 meV per Gd of it. The gap depends on the order: in r²SCAN+rVV10 and on the same k-points, another state, with opposed spins and no net moment, has a gap that is 0.07 eV wider."]}}